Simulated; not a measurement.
{"formula": "Cs4RhO5", "space_group": "I4", "property": "magnetic ordering temperature, exchange couplings and magnons", "method": {"name": "r²SCAN fit to collinear orders' energies, with a classical Monte Carlo", "program": "The DFT code and UppASD 6.0.2", "known_error": "On insulators in our tests, it came within a quarter of the measured ordering temperature for 8 of 17, and was mostly too high."}, "notes": ["The couplings are from the energies of collinear orders, with the relaxed crystal held. 12 runs were made, in cells of up to 40 atoms. The k-meshes have 15 to 24 points.", "The magnons are from linear spin-wave theory without anisotropy.", "The Curie–Weiss temperature is much rougher than an ordering temperature, and can have the wrong sign where couplings compete.", "A coupling's neighbours are the number of such pairs that an atom of its first site has, on average.", "With the same couplings, quantum spins S would have mean-field and Curie–Weiss temperatures (S + 1)/S times as large as these classical ones.", "The remaining notes are on the crystal's structure and ground state.", "r²SCAN can choose the wrong magnetic order, or give one to a crystal that really has none."], "caution": "The crystal's structure or ground state is in some doubt; see the notes after the results.", "values": {"neel_temperature_K": 6.9, "mean_field_temperature_K": 9.2, "curie_weiss_temperature_K": -11, "model_keeps_the_order": true, "magnon_bandwidth_meV": 1.7, "fastest_magnon_speed_km_per_s": 1.1, "slowest_magnon_speed_km_per_s": 0.76, "mean_spins_with_what_they_induce_μB": {"Rh": 3.0}, "chief_couplings": [{"pair": "Rh–Rh", "distance_Å": 5.88, "neighbours": 2, "spins": "parallel", "J_meV": -0.03}, {"pair": "Rh–Rh", "distance_Å": 6.9, "neighbours": 8, "spins": "opposed", "J_meV": -0.33}, {"pair": "Rh–Rh", "distance_Å": 8.83, "neighbours": 4, "spins": "parallel", "J_meV": -0.06}]}, "structure": {"cell": {"a": 8.834, "c": 5.884}, "sites": [["Cs", "8c", 0.105, 0.2986, 0], ["Rh", "2a", 0, 0, 0.4517], ["O", "2a", 0, 0, 0.1401], ["O", "8c", 0.0686, 0.2027, 0.5027]], "relaxed_in": "r²SCAN", "starting_structure": "a calculated one from the Alexandria database"}, "ground_state": {"method": "r²SCAN", "program": "dft", "energy_above_hull_meV_per_atom": 26, "magnetic_order": "antiferromagnetic"}, "notes_on_the_results": {"notes": ["They are fitted to E = −Σ J e·e over pairs of unit vectors, so a positive J favours parallel spins. There are 3 couplings, out to 8.8 Å, which take in those of longer bonds. The fit misses the energies by 0.01 meV per spin, where those energies span 2.7 meV per spin.", "All of one atom's couplings add up to: Rh +2.39 meV. In such a sum each counts as positive where it favours this order. In the model, parallel spins lie 2.7 meV per spin above this order, with the structure held.", "In the model this order is stable against every small turn, so no spiral, canting or other order lies lower.", "The remaining notes are on the crystal's structure and ground state.", "Without a U, the gap in r²SCAN of a compound with moments on an open d shell can be several times too narrow.", "The ground state leaves out spin–orbit coupling, which is strong on Rh, and can change or remove the moments, and with them the order and any gap."]}, "run_times": {"this_property": ["r²SCAN single point, 4 runs (20 atoms, 24 k-points, spin-polarised): 36 to 56 s each on 4 vCPUs (Intel Xeon), summing to 3.2 min.", "r²SCAN single point, 8 runs (spin-polarised): from 10 s (40 atoms, 15 k-points) to 27 s (40 atoms, 18 k-points) on 16 vCPUs, summing to 2.2 min.", "UppASD, classical Heisenberg Monte Carlo temperature scan with the model's ground state and spin waves (2 spins and 14 couplings per cell, supercells of some thousands of spins): 19 s on 16 vCPUs (AMD EPYC).", "Together these used 53 vCPU-minutes."]}}